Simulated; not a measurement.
{"formula": "BiCdO2Cl", "space_group": "P2_1/m", "property": "Seebeck coefficient against doping and temperature", "of": {"carriers": "electrons"}, "method": {"name": "Boltzmann equation at a constant relaxation time, on HSE06's bands with spin–orbit coupling, as our own script fitted them to its levels and r²SCAN's", "program": "The DFT code and BoltzTraP2 26.3.1", "known_error": "In our only tests with gaps over 1 eV in r²SCAN, on three oxides and TiCoSb, whose gaps reach 2.2 eV, it fell short of all 14 measured coefficients, typically by a third."}, "notes": ["BoltzTraP2 interpolated the bands from 273 k-points that symmetry leaves distinct, and misses further points near the edges by about 1 meV.", "Each mass is that of one parabolic band with as many electrons and the same conductivity or Seebeck coefficient.", "The values without an axis are for grains of all orientations side by side. In so low a symmetry the axes are the conductivity's principal ones, which are found anew at each doping and temperature.", "While one sign of carrier conducts, the coefficient depends on how the relaxation time changes with energy, and not on its length. The second set of values has scattering in proportion to the density of states, which in doped crystals missed measurements by more, nearly always falling short, and sometimes had the wrong sign.", "Doping only moves the Fermi level in the static crystal's bands, which is crude at 10²¹ per cm³. Phonon drag and polarons are left out, and whether the crystal can be so doped or so heated isn't calculated.", "The remaining notes are on the crystal's structure and ground state.", "Without spin–orbit coupling, a wide gap in r²SCAN+rVV10 of an oxide of Bi is typically within about 10% of the measured edge of absorption."], "caution": "Some of these results are doubtful; see the notes after them.", "structure": {"cell": {"a": 6.035, "b": 4.132, "c": 7.586, "beta": 101.66}, "sites": [["Bi", "2e", 0.193, 0.25, 0.406], ["Cd", "2e", 0.1616, 0.25, 0.9083], ["O", "2e", 0.956, 0.25, 0.5921], ["O", "2e", 0.9876, 0.25, 0.1467], ["Cl", "2e", 0.5448, 0.25, 0.8171]], "relaxed_in": "r²SCAN+rVV10", "starting_structure": "a measured one from the Crystallography Open Database"}, "values": {"net_doping_per_cm3": [1e+18, 1e+19, 1e+20, 1e+21], "seebeck_coefficient_microvolt_per_K": {"300 K": [-485, -293, -137, -49], "600 K": [-605, -408, -224, -92], "900 K": [-674, -476, -284, -124]}, "seebeck_coefficient_with_scattering_by_density_of_states_microvolt_per_K": {"300 K": [-401, -209, -62, -2], "600 K": [-514, -318, -142, -25], "900 K": [-583, -386, -198, -50]}, "seebeck_coefficient_by_axis_microvolt_per_K": {"best conducting": {"300 K": [-489, -297, -142, -38], "600 K": [-607, -410, -224, -74], "900 K": [-665, -468, -274, -102]}, "second": {"300 K": [-503, -311, -156, -61], "600 K": [-632, -435, -248, -113], "900 K": [-703, -505, -312, -146]}, "third": {"300 K": [-458, -264, -94, -71], "600 K": [-555, -358, -174, -117], "900 K": [-638, -441, -255, -145]}}, "conductivity_over_relaxation_time_1e18_per_ohm_m_s": {"300 K": [0.035, 0.35, 3.1, 22], "600 K": [0.029, 0.29, 2.7, 21], "900 K": [0.025, 0.25, 2.4, 20]}, "conductivity_over_relaxation_time_by_axis_1e18_per_ohm_m_s": {"best conducting": {"300 K": [0.057, 0.57, 5.2, 38], "600 K": [0.049, 0.48, 4.6, 35], "900 K": [0.041, 0.41, 4.0, 30]}, "second": {"300 K": [0.024, 0.24, 2.4, 23], "600 K": [0.024, 0.24, 2.4, 23], "900 K": [0.023, 0.23, 2.3, 22]}, "third": {"300 K": [0.024, 0.23, 1.7, 4.9], "600 K": [0.014, 0.14, 1.2, 5.8], "900 K": [0.0099, 0.098, 0.88, 6.1]}}, "fermi_level_above_the_conduction_band_bottom_eV": {"300 K": [-0.08, -0.01, 0.07, 0.26], "600 K": [-0.22, -0.1, 0.03, 0.24], "900 K": [-0.4, -0.22, -0.03, 0.21]}, "conductivity_mass_in_electron_masses": {"300 K": [0.8, 0.81, 0.9, 1.3], "600 K": [0.97, 0.98, 1.0, 1.3], "900 K": [1.1, 1.1, 1.2, 1.4]}, "seebeck_mass_in_electron_masses": {"300 K": [0.94, 0.96, 1.2, 1.6], "600 K": [1.2, 1.2, 1.3, 1.6], "900 K": [1.3, 1.4, 1.4, 1.6]}, "highest_power_factor_over_relaxation_time_1e10_W_per_m_K2_s": {"300 K": 6.0, "600 K": 18, "900 K": 30}, "doping_at_that_power_factor_per_cm3": {"300 K": 2e+20, "600 K": 1e+21, "900 K": 8e+20}, "seebeck_coefficient_at_that_power_factor_microvolt_per_K": {"300 K": -115, "600 K": -92, "900 K": -140}, "with_a_coefficient_of_at_least_100_microvolt_per_K": {"highest_power_factor_over_relaxation_time_1e10_W_per_m_K2_s": {"600 K": 18}, "doping_at_that_power_factor_per_cm3": {"600 K": 8e+20}, "seebeck_coefficient_at_that_power_factor_microvolt_per_K": {"600 K": -101}}, "gap_of_these_bands_eV": 4.06}, "ground_state": {"method": "r²SCAN+rVV10", "program": "dft", "energy_above_hull_meV_per_atom": 0, "magnetic_order": "none"}, "notes_on_the_results": {"notes": ["The bands are r²SCAN's, corrected by a fit to HSE06's own levels at 41 k-points. Near the edges the fit misses a point that is left out of it by about 8 meV, on average.", "The bands have a gap of 4.06 eV, against a gap of 3.41 eV in r²SCAN with spin–orbit coupling.", "Within 0.3 eV of their bottom, the conduction bands have minima at the zone-boundary point k = (0, 0, 0.5) (one valley), at Γ (one valley, 0.07 eV higher) and at a point near k = (0.5, 0.34, −0.5) (2 valleys, 0.25 eV higher). Here k is in the reciprocal axes of the conventional cell. Valleys with a barrier of under 15 meV between them count as one.", "The highest power factor is sought among the dopings of 10¹⁷ to 10²¹ per cm³ that give the coefficient the carriers' own sign, and leave the Fermi level within 0.5 eV of the gap. At 600 K it is still rising at one of those limits. At 600 K its coefficient is under 100 μV/K in size, so the carriers' own conduction of heat would leave a poor thermoelectric."]}, "run_times": {"this_property": ["r²SCAN single point, 2 runs (10 atoms): 11 s (48 k-points) and 17 s (200 k-points) on 4 vCPUs.", "r²SCAN single point with band energies (10 atoms, 48 k-points, bands at 121 k-points): 5 s on 16 vCPUs (AMD EPYC).", "r²SCAN single point with band energies (10 atoms, 48 k-points, bands at 41 k-points): 9 s on 4 vCPUs (Intel Xeon).", "r²SCAN+SOC single point with band energies, 7 runs (10 atoms, 48 k-points): from 7 s (bands at 11 k-points) to 26 s (bands at 124 k-points) on 16 vCPUs (AMD EPYC), summing to 1.7 min.", "Gaussian-process model of a hybrid's correction to the bands, 3 runs: 1 to 2 s each on 4 vCPUs, summing to 5 s.", "HSE06+SOC single point with band energies, 2 runs (10 atoms, 24 k-points, light settings): 59 s (bands at 12 k-points) and 68 s (bands at 18 k-points) on 16 vCPUs (AMD EPYC).", "BoltzTraP2, band interpolation and Boltzmann transport (10 atoms, 8 bands, 273 irreducible k-points): 4 s on 4 vCPUs (AMD EPYC).", "BoltzTraP2, band interpolation and search for valleys (10 atoms, 8 bands, 273 irreducible k-points): 3 s on 4 vCPUs (Intel Xeon).", "Together these used 65 vCPU-minutes."]}}